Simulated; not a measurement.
{"material": "amorphous C₇₄Si₂₆ at 2.284 g/cm³", "family": "covalent amorphous films", "design": {"base": "C", "second": "Si", "second_percent": 26, "third": null, "third_percent": 0, "fourth": null, "fourth_percent": 0, "packing": 80}, "nominal_atomic_percent": {"C": 74.0, "Si": 26.0}, "method": "Learned potentials (NEPs) cooled 6 melts of about 100 atoms (starting temperature 3900 to 4600 K) at 35 to 560 K/ps, at the design's density. Of several coolings of each, the amorphous one of lowest energy was annealed by the learned potential PET-MAD. The amorphous ones were 6 from NEP89. r²SCAN+rVV10 then relaxed each glass's atoms at 0 K. Springs hindered gas molecules from forming while it was hot, and where there is Si they also hinder any O from bonding to C or H. The density is an input. So fast a quench leaves far more dangling bonds than a real film has, and the composition may really crystallise or unmix. VASP then calculated the cells in r²SCAN+rVV10 at one k-point, without spin. A cell counts as relaxed if no force is over 0.15 eV/Å. A learned potential proposes how the ions follow a strain or a field, and directions in which it slides are pinned. That can leave one cell's modulus a fifth too high. The moduli are Voigt's averages, an upper bound. Neighbours are counted within 0.4 Å of the sum of their covalent radii but not across four-membered rings, and their means are over the atoms other than hydrogen. The mean bond length averages each kind of bond's median, and leaves out bonds to hydrogen. The formation energy is from the elements' crystals and molecules, whose runs had their own cutoff and k-meshes, with no correction. The electrons' responses are plain r²SCAN's. The spectrum is of independent electrons on a finer mesh, with the empty bands raised by HSE06's shift. The index is at 633 nm, from ε∞ in a finite field, with that spectrum's dispersion. A defect's absorption can pull a cell's index below √ε∞.", "check_against_measurements": {"summary": "Against measurements on deposited films, at their measured densities, this method's mean error, and its root-mean-square error in a change, were: Young's modulus 15% high and 31% (9 cases, and 4 with no value); index 31% high and 76% (10 cases, and 7 with no value); dielectric constant κ 4% low and 23% (13 cases, and 1 with no value). Over amorphous materials of all sorts, they were 1% high and 2% for 50 bond lengths, and 1% high and 13% for 53 coordination numbers. The index did no better than predicting no change. No formation energy or thermal conductivity was compared.", "properties": {"Young's modulus": {"bar": "missed, with an error in a change of 31%, against a bar of 22% and 143% for predicting no change", "least_change_taken_as_resolved": "37%"}, "dielectric constant κ": {"bar": "missed, with an error in a change of 23%, against a bar of 15% and 40% for predicting no change", "least_change_taken_as_resolved": "27%"}, "mean bond length": {"bar": "missed, with an error in a change of 2.7% among films, against a bar of 2% and 22% for predicting no change", "least_change_taken_as_resolved": "4%"}, "mean coordination number": {"bar": "missed, with an error in a change of 13% (15% among films), against a bar of 10% and 69% for predicting no change", "least_change_taken_as_resolved": "17%"}}, "failed": {"refractive index": "an error in a change of 76%, against a bar of 3.5% and 18% for predicting no change"}}, "density_g_per_cm3": {"mean": 2.284, "standard_error": 0.0, "cells": 6}, "youngs_modulus_gpa": {"mean": 191.528, "standard_error": 3.911, "cells": 6}, "mean_coordination": {"mean": 3.39, "standard_error": 0.022, "cells": 6}, "mean_bond_length_angstrom": {"mean": 1.72, "standard_error": 0.005, "cells": 6}, "formation_energy_ev_per_atom": {"mean": 0.537, "standard_error": 0.01, "cells": 6}, "pressure_gpa": {"mean": -2.061, "standard_error": 0.952, "cells": 6}, "reuss_lower_bound_on_youngs_modulus_gpa": 164.923, "neighbours": {"C": {"C": {"number": 2.302, "median_distance_angstrom": 1.442}, "Si": {"number": 0.903, "median_distance_angstrom": 1.898}}, "Si": {"C": {"number": 2.571, "median_distance_angstrom": 1.898}, "Si": {"number": 1.346, "median_distance_angstrom": 2.391}}}, "notes_on_the_results": {"remarks": ["Cell 1 gave no response to a field. Its gap in r²SCAN is under 0.25 eV, which is too narrow for a finite field.", "Cell 2 gave no response to a field. Its ε∞ was very uneven or far too large, as a level in the gap can make it, and is left out.", "Cell 3 gave no response to a field. Its gap in r²SCAN is under 0.25 eV, which is too narrow for a finite field.", "Cell 4 gave no response to a field. Its gap in r²SCAN is under 0.25 eV, which is too narrow for a finite field.", "HSE06's highest filled and lowest empty levels at Γ, which may be a defect's, lie 0.27, 0.42, 0.46, 0.68 eV apart in the cells. It puts the six levels on each side of the gap 0.40 eV further apart, on average, than r²SCAN does."]}, "run_times": ["melt and quenches on learned NEPs in LAMMPS, and an anneal on PET-MAD-S 1.6, 6 runs (100 atoms): 6,305 to 7,276 s each on 4 vCPUs (AMD EPYC).", "r²SCAN+rVV10 relaxation in VASP, 6 runs (100 atoms): 384 to 872 s each on 16 vCPUs (AMD EPYC).", "r²SCAN response to a field in VASP, with no result, 3 runs: 92 to 97 s each on 16 vCPUs (AMD EPYC).", "r²SCAN+rVV10 elastic constants in VASP, 6 runs (100 atoms): 699 to 1,210 s each on 16 vCPUs (AMD EPYC, Intel Xeon).", "HSE06 levels in VASP, 4 runs (100 atoms): 81 to 232 s each on 16 vCPUs (AMD EPYC, Intel Xeon).", "r²SCAN optical spectrum in VASP, 4 runs (100 atoms): 422 to 500 s each on 16 vCPUs (AMD EPYC).", "r²SCAN response to a field in VASP (100 atoms): 3,805 s on 16 vCPUs (AMD EPYC).", "r²SCAN+rVV10 force constants in VASP (100 atoms): 713 s on 16 vCPUs (AMD EPYC)."]}